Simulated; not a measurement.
{"formula": "HfSe2", "space_group": "R-3m", "property": "dielectric response", "method": {"name": "r²SCAN perturbation theory for the field, and r²SCAN+rVV10 finite displacements for the vibrations, at 0 K", "program": "dft"}, "notes": ["In our tests on crystals that have gaps under 1.5 eV and no Pb or Bi, the electronic permittivity was up to 40% off.", "The indices and the reflectance, at normal incidence, hold well below the gap and above the vibrations, and the polarisability is by Clausius and Mossotti's relation. A single permittivity is a mean over directions, and the single index and the reflectance follow from the mean electronic permittivity. The principal indices are listed lowest first, and the birefringence is their spread.", "Tensors have x along a and y in the plane of a and b, and a Born tensor is that of the atom at its site's listed position, with a row for each direction of the field.", "The listed frequencies are harmonic, at Γ and transverse, with each degenerate set given once. Stability away from Γ wasn't calculated.", "The values leave out spin–orbit coupling.", "The remaining notes are on the crystal's structure and ground state.", "With spin–orbit coupling a gap in r²SCAN+rVV10 is usually too narrow, so it needn't be nearer the real one than the gap without."], "caution": "The crystal's structure or ground state is in some doubt; see the notes after the results.", "structure": {"cell": {"a": 3.754, "c": 19.073}, "sites": [["Hf", "3a", 0, 0, 0], ["Se", "6c", 0, 0, 0.2517]], "relaxed_in": "r²SCAN+rVV10", "starting_structure": "a calculated one from the Alexandria database"}, "values": {"static_permittivity": 32.7, "electronic_permittivity": 9.05, "ionic_permittivity": 23.7, "refractive_index": 3.01, "principal_refractive_indices": [2.272, 3.315, 3.315], "birefringence": 1.043, "reflectance_below_the_gap": 0.251, "electronic_polarisability_Å3_per_formula_unit": 13.5, "static_permittivity_tensor": [[46.2, 0, 0], [0, 46.2, 0], [0, 0, 5.64]], "electronic_permittivity_tensor": [[11.0, 0, 0], [0, 11.0, 0], [0, 0, 5.16]], "born_charges_e": [{"site": "Hf", "mean": 5.16, "tensor": [[6.86, 0, 0], [0, 6.86, 0], [0, 0, 1.75]]}, {"site": "Se", "mean": -2.58, "tensor": [[-3.43, 0, 0], [0, -3.43, 0], [0, 0, -0.87]]}], "infrared_active_frequencies_cm-1": [101, 221], "permittivity_that_each_adds": [23.5, 0.16], "other_optical_frequencies_cm-1": [152, 202], "highest_polar_longitudinal_frequency_cm-1": 231}, "measured": ["Measured on HfSe2 (CdI2 type, P-3m1): electronic permittivity 8.05 (in the basal plane, 298 K, infrared reflectance).", "Measured on HfSe2 (P-3m1): electronic permittivity 8.05 (in the basal plane, infrared reflectivity).", "Measured on HfSe2 (P-3m1): refractive index 2.84.", "Measured on HfSe2 (P-3m1): refractive index 2.84 (at 589 nm, only one index listed).", "Measured on HfSe2 (CdI2 type, P-3m1): static permittivity 38.2 (in the basal plane, 298 K, from oscillator fit to reflectance, infrared reflectance).", "Measured on HfSe2 (CdI2 type, P-3m1): static permittivity 38.2 (in the basal plane, 298 K, infrared reflectance)."], "ground_state": {"method": "r²SCAN+rVV10", "program": "dft", "energy_above_hull_meV_per_atom": 9, "magnetic_order": "none"}, "notes_on_the_results": {"notes": ["Of the 23.7 that the ions add to the mean permittivity, 23.5 comes from the vibration at 101 cm⁻¹ (kinetic energy 53% Se and 47% Hf). The polar vibrations' mean frequency, weighted by what each adds and taken over inverse squares, is 101 cm⁻¹.", "The lowest optical vibration's kinetic energy is 53% Se and 47% Hf, and the highest one's 53% Se and 47% Hf.", "The structure's symmetry forbids piezoelectricity.", "The remaining notes are on the crystal's structure and ground state.", "The crystal lies 9 meV per atom above another structure of this formula, one from the Materials Project in space group P-3m1.", "At its size, the gap in r²SCAN+rVV10 is typically 20 to 40% too narrow, by our tests, and can be under half the real one."], "on_the_method": {"known_error": "In our tests against measurements, in r²SCAN, electronic permittivities over 5, in transition metals' compounds, were typically 16% too high (12 crystals), and static ones from 20 to 40 were 16% off (20, mostly measured at room temperature)."}}, "run_times": {"this_property": ["r²SCAN+rVV10 finite-difference Γ-point phonons with their ground state (3 atoms, 196 k-points): 20 s on 4 vCPUs (AMD EPYC).", "r²SCAN DFPT permittivity and Born charges with their ground state (3 atoms, 196 k-points, 2,646-point k-mesh for the density and further k-points of its own for the field's response): 2.6 min on 4 vCPUs (AMD EPYC).", "Together these used 12 vCPU-minutes."]}}